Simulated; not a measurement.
{"formula": "Ba2Pd4Ga3Sn", "space_group": "P-4m2", "property": "electric field gradients and quadrupole couplings", "method": {"name": "r²SCAN", "program": "our DFT code", "known_error": "In our tests on 74 crystals, 83 quadrupole couplings of various elements lay typically 10% from the measured ones, and within 25% four times in five, though small ones can be far off."}, "notes": ["The gradients are for atoms at rest. Vzz is the tensor's principal value of largest size. A coupling is the size of eQVzz/h, for the isotope's tabulated quadrupole moment Q (Stone, IAEA, INDC(NDS)-0833, 2021). A site's number counts its element's sites in the structure's order.", "Spin–orbit coupling is left out, which can move the gradients at and beside Sn. In our tests it moved some heavy elements' by next to nothing, and Bi's in Bi₂Se₃ by over half."], "caution": "Some of these results are doubtful; see the notes after them.", "values": {"sites": {"Ba": {"Vzz_1e21_V_per_m2": -1.14, "asymmetry": 0.0, "isotope": "137Ba", "quadrupole_coupling_size_MHz": 6.52, "highest_NQR_line_MHz": 3.26}, "Pd1": {"Vzz_1e21_V_per_m2": 9.15, "asymmetry": 0.0, "isotope": "105Pd", "quadrupole_coupling_size_MHz": 146, "highest_NQR_line_MHz": 43.8}, "Pd2": {"Vzz_1e21_V_per_m2": 9.39, "asymmetry": 0.0, "isotope": "105Pd", "quadrupole_coupling_size_MHz": 150, "highest_NQR_line_MHz": 45.0}, "Pd3": {"Vzz_1e21_V_per_m2": 4.89, "asymmetry": 0.64, "isotope": "105Pd", "quadrupole_coupling_size_MHz": 78.1, "highest_NQR_line_MHz": 21.9}, "Ga1": {"Vzz_1e21_V_per_m2": -1.18, "asymmetry": 0.0, "Vzz_axis": "along c", "isotope": "69Ga", "quadrupole_coupling_size_MHz": 4.89, "highest_NQR_line_MHz": 2.44}, "Ga2": {"Vzz_1e21_V_per_m2": -2.96, "asymmetry": 0.08, "Vzz_axis": "along c (towards a neighbouring Pd)", "isotope": "69Ga", "quadrupole_coupling_size_MHz": 12.3, "highest_NQR_line_MHz": 6.13}, "Sn": {"Vzz_1e21_V_per_m2": -11.5, "asymmetry": 0.0}}}, "structure": {"cell": {"a": 4.584, "c": 10.485}, "sites": [["Ba", "2g", 0, 0.5, 0.2402], ["Pd", "1a", 0, 0, 0], ["Pd", "1b", 0.5, 0.5, 0], ["Pd", "2g", 0, 0.5, 0.6354], ["Ga", "1c", 0.5, 0.5, 0.5], ["Ga", "2g", 0, 0.5, 0.8883], ["Sn", "1d", 0, 0, 0.5]], "relaxed_in": "r²SCAN", "starting_structure": "a calculated one from the Alexandria database"}, "ground_state": {"method": "r²SCAN", "program": "our DFT code", "energy_above_hull_meV_per_atom": 61, "magnetic_order": "none"}, "repeats": [{"of": "a calculation of field gradients", "report": ["Electric field gradients at Ga, by VASP in r²SCAN, for the crystal at rest. Vzz is the tensor's principal value of largest size, in 10²¹ V/m², and η its asymmetry. C_Q is the size of eQVzz/h, for ⁶⁹Ga, which has spin 3/2 and Q = +171 mb. Every atom is held where it was in our DFT code's calculation of the field gradients.", "Ga1: Vzz = −1.14 along c and η = 0, so ⁶⁹Ga has C_Q = 4.71 MHz and its NQR line at 2.36 MHz. A coarser mesh of k-points changes it by 5%.", "Ga2: Vzz = −2.62 along c (towards a neighbouring Pd) and η = 0.08, so ⁶⁹Ga has C_Q = 10.8 MHz and its NQR line at 5.43 MHz.", "Of these sites Ga2 counts, since its gradient is the largest.", "Vzz at other sites: Ba −1.11, Pd1 +9.47, Pd2 +9.67, Pd3 +4.85, Sn −11.5.", "Spin–orbit coupling is left out, which can move the gradients at and beside Sn.", "In our tests in r²SCAN, gradients of over 10²¹ V/m² differed between the two codes by 2.5% in the median, and by 14% or more at one site in ten.", "The number of sites follows from the structure, which the repeat holds, so it isn't checked."]}], "notes_on_the_results": {"notes": ["At Ga1, a coarser mesh of k-points changes the gradient by 6%.", "By Löwdin's projections, Ga1's p orbital along the axis of Vzz holds 0.68 electrons, and the two across it 0.66 each on average; Ga2's p orbital along the axis of Vzz holds 0.77 electrons, and the two across it 0.66 each on average. These counts move charge from anions to cations, so they compare only between sites with like neighbours, and to about 0.03 electron. In our tests an imbalance of under 0.2 electron followed the gradient poorly.", "The gradient at Pd1, Pd2 and Pd3 is what is left of large parts that cancel. In our repeats of gradients over 0.3 × 10²¹ V/m² that passed our other checks, our DFT code's and VASP's sizes differed by over a quarter at 3 of 36 sites of Pd and 12 of 55 of Pt.", "At Ba, Pd1, Pd2, Pd3 and Sn, a coarser mesh of k-points may change the gradient by up to a quarter, or by 0.04 × 10²¹ V/m² where it is small."]}, "run_times": {"this_property": ["Our DFT code, r²SCAN single point with electric field gradients (10 atoms, 1,800 k-points): 28 s on 16 vCPUs (AMD EPYC).", "Our DFT code, r²SCAN single point with electric field gradients (10 atoms, 800 k-points): 55 s on 4 vCPUs (AMD EPYC).", "Our DFT code, r²SCAN single point (10 atoms, 384 k-points): 50 s on 4 vCPUs (AMD EPYC).", "Together these used 14 vCPU-minutes."]}}